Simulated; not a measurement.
{"formula": "Bi2Pd3RhO8", "space_group": "P-1", "property": "relaxed structure and formation energy", "method": {"name": "r²SCAN", "program": "dft", "known_error": "On oxides and halides in our tests, it missed measured formation enthalpies by 0.07 eV per atom and volumes by 1% on average. Its competing phases and elements may have used any of our builds. Put on one zero, their energies agreed within 0.13 meV per atom in nine of ten, but about one magnetic run in fifty ended in another state."}, "notes": ["A learned potential took the relaxation's first steps, and DFT finished it. No distortion of lower symmetry was looked for, except any that an order of spins or orbitals brings, so the crystal may be unstable against one.", "The values with spin–orbit coupling rest on a further run, with no atom moved. All the others leave it out. In our tests on four compounds of Pb, formation energies lay 0.12 eV per atom below measured enthalpies on average without the coupling, and 0.03 below with it.", "The hull is built from a list of measured and predicted phases of these elements, in the same method. Most of those were relaxed by a learned potential and then loosely by DFT, which in a few left the potential's cell as it was.", "In our tests the cohesive energies of 22 transition metals missed by 0.4 eV per atom on average, and a compound carries its elements' errors in proportion.", "Without spin–orbit coupling, which lowers free atoms of Tl, Pb, Bi and Po, the cohesive energy is too high.", "The states at the Fermi level are averaged over about 0.1 eV.", "A label such as Pd1 counts that element's sites, in the structure's order.", "Our list of phases has no other structure of this formula, so none was compared."], "structure": {"cell": {"a": 5.596, "b": 6.06, "c": 6.455, "alpha": 114.63, "beta": 96.45, "gamma": 110.57}, "sites": [["Bi", "2i", 0.3611, 0.2459, 0.6511], ["Pd", "1a", 0, 0, 0], ["Pd", "1d", 0.5, 0, 0], ["Pd", "1g", 0, 0.5, 0.5], ["Rh", "1c", 0, 0.5, 0], ["O", "2i", 0.0169, 0.8642, 0.2393], ["O", "2i", 0.1463, 0.3967, 0.2273], ["O", "2i", 0.3371, 0.861, 0.6471], ["O", "2i", 0.3785, 0.6477, 0.9922]], "relaxed_in": "r²SCAN", "before_relaxation": {"source": "a guess, made by putting other elements into another crystal's structure, and relaxing or resizing it with learned potentials", "space_group": "P-1", "cell": {"a": 5.641, "b": 6.068, "c": 6.483, "alpha": 115.03, "beta": 96.07, "gamma": 111}, "sites": [["Bi", "2i", 0.3602, 0.2436, 0.6526], ["Pd", "1a", 0, 0, 0], ["Pd", "1d", 0.5, 0, 0], ["Pd", "1g", 0, 0.5, 0.5], ["Rh", "1c", 0, 0.5, 0], ["O", "2i", 0.0177, 0.8656, 0.2405], ["O", "2i", 0.1428, 0.3983, 0.2262], ["O", "2i", 0.3386, 0.8582, 0.6472], ["O", "2i", 0.3759, 0.646, 0.9921]]}}, "values": {"formation_energy_eV_per_atom": -0.953, "energy_above_hull_meV_per_atom": 0, "cohesive_energy_eV_per_atom": 4.17, "band_gap_eV": 0.0, "states_at_fermi_level_per_eV_per_atom": 0.26, "unenhanced_sommerfeld_coefficient_mJ_per_K2_per_mol_of_atoms": 0.62, "density_g_per_cm3": 9.06, "volume_Å3_per_atom": 12.68, "magnetic_order": "none", "formation_energy_with_spin_orbit_eV_per_atom": -0.893, "band_gap_with_spin_orbit_eV": 0.0, "states_at_fermi_level_with_spin_orbit_per_eV_per_atom": 0.28, "dimensions_of_bonding": 3, "is_polar": false, "nearest_neighbours_Å": {"Pd–O": 1.98, "Rh–O": 2.01, "Bi–O": 2.27}, "neighbours": {"Bi": "7 O at 2.27 to 2.73 Å", "Pd1 and Pd2": "4 O at 1.98 to 2.04 Å and 2 Pd at 2.80 Å [PdO₄ square, angles 80 to 100°]", "Pd3": "4 O (2 at 1.98 and 2 at 2.05 Å) [PdO₄ square, angles 84 to 96°]", "Rh": "6 O (2 at 2.01, 2 at 2.02 and 2 at 2.06 Å) [RhO₆ octahedron, angles 80 to 100°]", "O1": "1 Pd at 2.04 Å, 1 Rh at 2.06 Å and 2 Bi at 2.27 and 2.59 Å", "O2": "2 Pd at 1.98 and 2.00 Å, 1 Rh at 2.02 Å and 1 Bi at 2.61 Å", "O3": "2 Pd at 2.03 and 2.05 Å (111° apart) and 2 Bi at 2.28 and 2.73 Å", "O4": "1 Pd at 1.98 Å, 1 Rh at 2.01 Å (Pd–O–Rh 113°) and 2 Bi at 2.28 and 2.47 Å"}, "shortest_distances_of_other_pairs_Å": {"Pd–Rh": 3.03, "Bi–Pd": 3.23, "Bi–Rh": 3.41, "Bi–Bi": 3.73}, "lowest_mixture_of_other_formulas": [{"formula": "Bi12Rh12O41", "space_group": "Imm2", "share_of_atoms": 0.387, "formation_energy_eV_per_atom": -1.131, "structure_is_from": "the Materials Project"}, {"formula": "PdO", "space_group": "P4_2/mmc", "share_of_atoms": 0.226, "formation_energy_eV_per_atom": -0.586, "structure_is_from": "the Materials Project"}, {"formula": "Bi2PdO4", "space_group": "P4/ncc", "share_of_atoms": 0.208, "formation_energy_eV_per_atom": -1.1, "structure_is_from": "the Materials Project"}, {"formula": "BiPd6O8", "space_group": "Fm-3m", "share_of_atoms": 0.179, "formation_energy_eV_per_atom": -0.719, "structure_is_by_analogy": true}], "energy_above_that_mixture_meV_per_atom": -25}, "notes_on_the_results": {"notes": ["Through its 7 O, Bi shares edges with 3 Bi, 2 Pd and 2 Rh, and corners with 6 Pd and 1 Rh. Through its 4 O, Pd1 shares edges with 2 Rh, and corners with 6 Bi and 2 Pd (Pd–O–Pd 116°). Through its 4 O, Pd2 shares edges with 2 Bi, and corners with 4 Bi, 2 Pd (Pd–O–Pd 111°) and 2 Rh. Through its 4 O, Pd3 shares edges with 2 Bi, and corners with 2 Bi, 4 Pd (Pd–O–Pd 111 to 116°) and 2 Rh. Through its 6 O, Rh shares edges with 4 Bi and 2 Pd, and corners with 2 Bi and 4 Pd.", "The formation energy is relative to rhombohedral Bi, fcc Pd (ferromagnetic in r²SCAN, unlike the real metal; the moments lower that metal by about 10 meV per Pd atom), fcc Rh and O₂ molecules.", "The relaxed crystal is itself among the listed phases, one built by analogy with a form of Bi₂Pd₃PtO₈.", "No lower state came from starting with parallel or opposed spins.", "Its Fermi level lies about 0.5 eV below a gap of about 0.6 eV, with 1 hole between them for every 14 atoms."]}, "run_times": {"relaxation_and_ground_state": ["The learned potential PET-MAD, first guess at the structure, which DFT may not use (14 atoms): 16 s on 4 vCPUs (AMD EPYC).", "r²SCAN single point, 12 runs (14 atoms): from 7 s (150 k-points, light settings) to 24 s (576 k-points) on 16 vCPUs (AMD EPYC), summing to 3.0 min.", "r²SCAN relaxation (14 atoms, 240 k-points, 6 steps): 27 s on 16 vCPUs (AMD EPYC).", "r²SCAN single point with band energies (14 atoms, 252 k-points, bands at 604 k-points): 28 s on 16 vCPUs (AMD EPYC).", "r²SCAN single point with density of states (14 atoms, 150 k-points, 1,200-point k-mesh for the density of states): 16 s on 16 vCPUs (AMD EPYC).", "r²SCAN+SOC single point with density of states (14 atoms, 150 k-points, 1,200-point k-mesh for the density of states): 1.7 min on 16 vCPUs (AMD EPYC).", "Together these used 95 vCPU-minutes."]}}